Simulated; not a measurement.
{"formula": "Cs2Hg2GeBr4", "space_group": "I4/mmm", "property": "spin–orbit splittings at the band edges", "method": {"name": "r²SCAN with spin–orbit coupling", "program": "dft", "known_error": "In our tests on 11 semiconductors with no atom heavier than tellurium, r²SCAN's split-off energies were typically 5% under the measured ones (in Carrier and Wei, arXiv:cond-mat/0403409), while its gaps are usually too narrow, and its spin splittings have had only one test against measurement (Sakano et al., arXiv:1205.3005)."}, "notes": ["The bands, and so the gap, were made self-consistent with spin–orbit coupling, with no atom moved.", "The crystal has an inversion, which with time reversal keeps every level twofold, so no band's spins are split.", "The ground state's gap with the coupling is from another run, whose band edges were sought in another way.", "Coordinates of k are in the reciprocal axes of the conventional cell.", "The remaining notes are on the crystal's structure and ground state.", "With spin–orbit coupling a gap in r²SCAN+rVV10 is usually too narrow, so it needn't be nearer the real one than the gap without."], "caution": "Some of these results are doubtful; see the notes after them.", "values": {"r²SCAN_gap_without_the_coupling_eV": 0.15, "r²SCAN_gap_with_the_coupling_eV": 0.06, "valence_top_at": "near k = (0, 0, 0.45)", "conduction_bottom_at": "zone-boundary point k = (0.5, 0, 0.5)", "valence_spin_splitting_meV": 0, "valence_spin_splitting_coefficient_α_eV_Å": 0, "conduction_spin_splitting_meV": 0, "conduction_spin_splitting_coefficient_α_eV_Å": 0}, "structure": {"cell": {"a": 8.408, "c": 8.385}, "sites": [["Cs", "4d", 0, 0.5, 0.25], ["Hg", "4e", 0, 0, 0.329], ["Ge", "2a", 0, 0, 0], ["Br", "8h", 0.2332, 0.2332, 0]], "relaxed_in": "r²SCAN+rVV10", "starting_structure": "a calculated one from the Alexandria database"}, "ground_state": {"method": "r²SCAN+rVV10", "program": "dft", "energy_above_hull_meV_per_atom": 33, "magnetic_order": "none"}, "notes_on_the_results": {"notes": ["In so narrow a gap the coupling may have inverted the bands, which this calculation doesn't check.", "Without the coupling, neither edge is a threefold level that lies clear of the other bands, so no split-off energy is given.", "The remaining notes are on the crystal's structure and ground state.", "In r²SCAN+rVV10, a gap as narrow as this crystal's is often half the real one, or less."]}, "run_times": {"this_property": ["r²SCAN single point, 2 runs (9 atoms): 8 s (32 k-points) and 11 s (5×5×5 k-mesh) on 4 vCPUs (Intel Xeon).", "r²SCAN single point with band energies, 3 runs (9 atoms, 72 k-points): from 13 s (bands at 10 k-points) to 24 s (bands at 61 k-points) on 4 vCPUs (Intel Xeon), summing to 52 s.", "r²SCAN+SOC single point with band energies (9 atoms, 4×4×4 k-mesh, with a search for the band edges over many further k-points): 20 s on 16 vCPUs (Intel Xeon).", "Together these used 10 vCPU-minutes."]}}